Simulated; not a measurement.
{"material": "amorphous GeO₂", "defect": "Ta in place of Ge", "method": "These results are calculated by density functional theory, in the hybrid HSE06 unless a key names another functional. The film is modelled by 6 periodic cells, with no surface, which were chosen from 11 for a low energy and a wide gap. First the learned potential PET-MAD-S 1.6 quenched them from the melt at about 60 K/ps, with springs to keep hot anions from pairing. r²SCAN then aged each by keeping whichever of over 100 local disturbances lowered it, and r²SCAN+rVV10 relaxed it to zero stress. Plain r²SCAN then relaxed its atoms once more. Each site is a random Ge atom of a cell. The film only relaxes about the defect, and isn't melted or annealed with it, so an impurity that was there during growth may be bonded otherwise. Our plane-wave PAW DFT code relaxed each charge at fixed volume and spin, first in r²SCAN (500 eV) from distorted starts and from the neighbouring charges' structures, and then in HSE06 (450 eV) from the best of those, at the k-point (¼, ¼, ¼), with Γ too for the band edges. Spin–orbit coupling and zero-point motion are left out. Charged cells have Kumagai and Oba's correction, and vertical levels that of Gake et al., both in our own code, with the film's dielectric constants from perturbation theory in r²SCAN, at Γ in one to three of its cells.", "known_error": "In our tests, mostly on vacancies, H and main-group guests in oxides and nitrides, a site's thermodynamic level in HSE06 moved by 0.05 eV in VASP at the same structures (root mean square), by 0.2 in a cell four times as large, and by 0.2 with 60% more starts, which moved a mean of six sites by 0.1. Most hardly moved, and a few by 1 eV or more. Those starts moved HSE06's vertical levels by 0.4 eV, and formation energies in both HSE06 and r²SCAN by 0.2, apart from two sites in Si₃N₄. Where we compared them, HSE06's gaps of such cells lay from about 1.5 eV under measured ones (SiO₂ and AlN) to about 1 over (Nb₂O₅), so whether a level near an edge is in a real film's gap isn't settled.", "check_against_measurements": "In HSE06, eleven vertical levels in amorphous oxides were 0.9 eV from measured absorption, photoemission and detrapping energies (root mean square), which misses our bar of 0.6, though an absorption also has the attraction that these leave out. The error in a change was 1.2 eV, against 2.1 for predicting none. HSE06's thermodynamic levels in two silicate glasses failed against redox potentials in melts: under 80% of pairs were in order, and changes were worse than predicting none. A melt compensates each charge and these cells don't, and the errors follow the defect's charge, by about 1 eV for each unit.", "definitions": "A level is the Fermi level at which two relaxed charges are equal in energy, whatever barrier lies between them. A vertical level keeps the atoms of its first charge, and has no attraction between electron and hole. Each method's edges are its own highest filled and lowest empty levels of the same cell with nothing added. They can be tail states, and they and the film's own traps can lie on the miscoordinated atoms that a fast quench leaves. U is the level at which a charge gains an electron less that at which it loses one. It is given only at sites where every carrier is on or beside the defect, and the spin on the Ta changes in both steps with no bond between anions made or broken, so its mean needn't be the difference of the mean levels. A carrier counts as spread if under about half of it lies in a sphere of 15 atoms' volume. So small a cell can't hold a shallow, hydrogen-like state. A state with no unpaired electron is spin-restricted. Each method has its own state of each charge, which is the lowest that it found, except that one with a spread carrier has to be 0.7 eV lower to count, and one with a carrier trapped elsewhere 0.5 eV. Charges that weren't tried can be lower, as the film itself can trap further carriers. A bond is any contact within 0.45 Å of the covalent radii's sum that no third atom bridges at over 80°. Formation energies have the Fermi level at the method's own valence edge, and exchange atoms with bcc Ta and Ge. They leave out what the glass itself gained, where undoing the defect shows a gain. If the Ta held all the change, its formal valence would be the charge plus 4. An atom's spin or share is that in its Voronoi cell.", "charges_tried": ["+1", "0", "−1"], "site": "2 of 6", "place_angstrom": [1.89, 3.65, 5.6], "bonds_of_the_Ge_that_was_there_in_r2scan": "O at 1.73, O at 1.74, O at 1.74, O at 1.74 Å", "the_host_cells_atoms_by_number_of_bonds_in_r2scan": {"Ge": {"4": 36}, "O": {"2": 72}}, "structure_before_relaxing_made_from_the_r2scan_host": {"lattice_angstrom": [[11.994, -0.055, -0.457], [-0.064, 13.009, -0.021], [-0.457, 0.013, 11.754]], "positions_angstrom": {"Ge1": [7.3, 2.34, 7.74], "Ge2": [1.09, 11.44, 0.11], "Ge3": [5.47, 3.15, 1.85], "Ge4": [3.83, 7.28, 7.82], "Ge5": [9.53, 8.63, 2.75], "Ge6": [8.11, 8.25, 7.25], "Ge7": [3.83, 7.45, 4.79], "Ge8": [6.72, 4.62, 4.1], "Ge9": [0.98, 6.2, 7.11], "Ge10": [3.81, 0.71, 3.23], "Ge11": [1.48, 1.6, 10.77], "Ge12": [1.47, 12.85, 5.11], "Ge13": [7.43, 9.04, 10.18], "Ge14": [3.12, 9.73, 11.31], "Ge15": [3.67, 4.79, 3.41], "Ge16": [11.74, 3.31, 0.39], "Ge17": [9.01, 2.86, 5.45], "Ge18": [10.55, 12.72, -0.31], "Ge19": [7.4, 6.18, 11.47], "Ge20": [8.37, 11.04, 0.94], "Ge21": [4.8, 7.33, 10.65], "Ge22": [1.98, 1.33, 7.74], "Ge23": [4.63, 1.23, 11.28], "Ge24": [10.37, 5.74, 1.64], "Ge25": [10.98, 8.35, 5.73], "Ge26": [3.99, 10.48, 8.29], "Ge27": [5.05, 0.28, 8.36], "Ge28": [9.55, 2.2, 9.81], "Ge29": [11.16, 3.31, 3.51], "Ge30": [7.72, 5.34, 8.5], "Ge31": [5.19, 11.58, 1.57], "Ge32": [1.78, 9.92, 6.02], "Ge33": [0.87, 13.34, 2.28], "Ge34": [10.55, 4.41, 7.74], "Ge35": [6.94, 7.78, 4.35], "O36": [7.86, 2.24, 9.4], "O37": [2.5, 1.13, 2.12], "O38": [5.7, 6.48, 11.89], "O39": [-1.41, 2.97, 9.07], "O40": [10.24, 8.97, 4.3], "O41": [6.8, 4.12, 2.42], "O42": [7.4, 3.29, 4.96], "O43": [4.49, 12.12, 3.08], "O44": [7.03, 4.07, 7.52], "O45": [4.67, 12.85, 0.51], "O46": [6.0, 2.44, 0.37], "O47": [1.86, 9.96, -0.32], "O48": [9.89, 4.22, 6.12], "O49": [8.22, 7.65, 10.91], "O50": [9.85, 2.27, 4.05], "O51": [0.22, 9.52, 6.7], "O52": [3.33, 0.41, 8.34], "O53": [7.82, 8.27, 2.91], "O54": [1.02, 1.81, 9.09], "O55": [7.39, 8.74, 5.74], "O56": [11.37, 11.22, -0.68], "O57": [2.59, 8.61, 5.21], "O58": [0.21, 3.27, 5.37], "O59": [2.58, 3.56, 4.01], "O60": [3.15, 2.06, 10.89], "O61": [9.46, 5.46, 8.6], "O62": [4.46, 10.11, 1.01], "O63": [5.26, 8.08, 3.99], "O64": [5.27, 11.62, 7.91], "O65": [11.98, 2.78, 2.06], "O66": [4.09, 4.27, 1.8], "O67": [0.99, 0.32, 6.7], "O68": [3.06, 6.42, 3.59], "O69": [5.6, 0.65, 9.97], "O70": [11.61, 5.08, 0.57], "O71": [0.65, 2.89, 11.63], "O72": [2.58, 10.77, 7.31], "O73": [4.51, 8.89, 7.85], "O74": [4.41, 6.71, 6.28], "O75": [2.59, 2.71, 6.87], "O76": [0.31, 13.44, 3.92], "O77": [5.04, 4.74, 4.51], "O78": [6.9, 11.31, 1.81], "O79": [9.74, 2.93, 11.39], "O80": [2.06, 7.32, 7.94], "O81": [3.62, 10.73, 9.97], "O82": [7.93, 9.41, 8.55], "O83": [9.83, 8.08, 7.01], "O84": [5.72, 8.79, 10.31], "O85": [9.55, 10.11, 1.82], "O86": [4.5, 6.4, 9.18], "O87": [2.08, 5.3, 6.12], "O88": [3.26, 7.99, 11.12], "O89": [7.21, 6.86, 7.81], "O90": [7.19, 5.08, 10.13], "O91": [11.65, 13.74, 0.64], "O92": [10.46, 4.89, 3.18], "O93": [1.53, 11.14, 4.8], "O94": [1.25, 11.67, 1.85], "O95": [-2.0, 0.58, 10.39], "O96": [11.81, 6.82, 5.54], "O97": [8.61, 1.74, 6.73], "O98": [5.07, 1.9, 3.04], "O99": [8.75, 5.49, 1.02], "O100": [12.15, 5.08, 7.77], "O101": [1.73, 12.87, -0.7], "O102": [9.11, 12.6, 0.67], "O103": [3.1, 0.61, 4.83], "O104": [7.48, 6.12, 4.56], "O105": [7.74, 10.5, 11.05], "O106": [5.89, 1.41, 7.34], "O107": [10.54, 7.45, 1.95], "Ta108": [1.89, 3.65, 5.6]}}, "gap_in_hse06_ev": 5.3, "gap_in_r2scan_ev": 4.03, "levels": [{"charges": "+1/0", "above_valence_edge_in_hse06_ev": 4.32, "below_conduction_edge_in_hse06_ev": 0.98, "above_valence_edge_in_r2scan_ev": 3.25, "notes_on_hse06": ["Here a carrier lies mainly on the film's atoms beyond the defect's first neighbours at charge 0, in a trap that the film has anyway or that the defect made."]}, {"charges": "0/−1", "above_valence_edge_in_hse06_ev": 3.77, "below_conduction_edge_in_hse06_ev": 1.54, "above_valence_edge_in_r2scan_ev": 2.83, "notes_on_hse06": ["Here a carrier lies mainly on the film's atoms beyond the defect's first neighbours at charge 0 and −1, in a trap that the film has anyway or that the defect made."]}, {"charges": "+1/−1", "above_valence_edge_in_hse06_ev": 4.04, "below_conduction_edge_in_hse06_ev": 1.26, "above_valence_edge_in_r2scan_ev": 3.04, "notes_on_hse06": ["Here a carrier lies mainly on the film's atoms beyond the defect's first neighbours at charge −1, in a trap that the film has anyway or that the defect made."]}], "states_in_hse06": [{"charge": "+1", "unpaired_electrons": 0, "lowest_of_the_charges_tried_at_fermi_levels": "below 4.04 eV", "formation_energy_in_r2scan_ev": -5.72, "correction_included_in_hse06_ev": 0.36, "bonds_of_the_added_Ta": "O at 1.82, O at 1.83, O at 1.86, O at 1.88, O at 2.49 Å", "unpaired_electrons_tried_in_either_method": [0], "starts": {"HSE06": 1, "r²SCAN": 10}, "largest_force_ev_per_angstrom": 0.022, "relaxed_positions_of_atoms_that_moved_over_0.15_angstrom": {"Ge3": [5.5, 3.36, 1.73], "Ge10": [3.71, 0.94, 3.13], "Ge12": [1.47, 13.0, 5.13], "Ge15": [3.75, 5.09, 3.19], "Ge22": [2.0, 1.27, 7.9], "Ge29": [10.99, 3.23, 3.42], "Ge31": [5.14, 11.71, 1.75], "Ge32": [1.87, 10.07, 6.09], "Ge33": [0.76, 13.19, 2.27], "O37": [2.33, 1.07, 2.05], "O43": [4.42, 12.37, 3.22], "O45": [4.75, 13.05, 0.73], "O46": [6.02, 2.59, 0.27], "O48": [9.96, 4.07, 6.04], "O50": [9.72, 2.21, 4.01], "O51": [0.21, 9.76, 6.48], "O57": [2.64, 8.74, 5.28], "O58": [0.24, 3.08, 5.13], "O59": [2.65, 3.83, 3.73], "O62": [4.31, 10.29, 1.19], "O63": [5.32, 8.19, 4.13], "O65": [11.82, 2.7, 2.01], "O66": [4.23, 4.6, 1.6], "O68": [3.09, 6.65, 3.55], "O72": [2.48, 10.68, 7.59], "O74": [4.26, 6.67, 6.3], "O75": [2.62, 2.66, 7.03], "O76": [0.23, 13.28, 3.93], "O77": [5.03, 4.9, 4.37], "O78": [6.83, 11.34, 1.95], "O81": [3.75, 10.68, 10.12], "O83": [9.94, 8.23, 7.04], "O87": [1.9, 5.16, 6.03], "O88": [3.36, 8.02, 11.34], "O93": [2.03, 11.39, 4.95], "O94": [1.14, 11.54, 1.85], "O98": [4.9, 2.17, 2.9], "O103": [2.83, 1.19, 4.71], "O105": [7.56, 10.5, 11.14], "Ta108": [2.0, 3.43, 5.42]}}, {"charge": "0", "unpaired_electrons": 1, "carriers": "some trapped elsewhere in the film", "formation_energy_in_r2scan_ev": -2.46, "bonds_of_the_added_Ta": "O at 1.85, O at 1.92, O at 1.93, O at 1.96, O at 2.01, O at 2.53 Å", "atoms_with_most_spin": [{"atom": "Ge15", "spin": 0.61, "from_the_added_atom_angstrom": 3.4, "bonds": "O at 1.76, O at 1.78, O at 1.79 Å"}, {"atom": "O68", "spin": 0.1, "from_the_added_atom_angstrom": 3.6, "bonds": "Ge at 1.73, Ge at 1.78 Å"}], "other_minima": [{"uncorrected_energy_over_this_in_hse06_ev": 0.89, "unpaired_electrons": 1, "carriers": "on or beside the defect"}], "unpaired_electrons_tried_in_either_method": [1], "starts": {"HSE06": 2, "r²SCAN": 13}, "largest_force_ev_per_angstrom": 0.044, "relaxed_positions_of_atoms_that_moved_over_0.15_angstrom": {"Ge2": [0.92, 11.33, 0.1], "Ge3": [5.03, 3.69, 1.64], "Ge5": [9.49, 8.47, 2.83], "Ge6": [8.32, 8.27, 7.35], "Ge7": [3.88, 7.75, 4.77], "Ge8": [6.08, 4.52, 4.42], "Ge10": [3.59, 1.0, 3.01], "Ge11": [1.49, 1.48, 10.92], "Ge12": [1.42, 13.2, 5.1], "Ge15": [2.7, 5.53, 2.37], "Ge17": [8.93, 2.97, 5.26], "Ge18": [10.35, 12.59, -0.36], "Ge20": [8.25, 10.93, 1.06], "Ge22": [2.04, 1.45, 7.82], "Ge23": [4.82, 1.48, 11.38], "Ge25": [11.1, 8.48, 5.73], "Ge28": [9.57, 2.12, 9.67], "Ge29": [11.35, 3.27, 3.52], "Ge31": [5.22, 11.78, 1.64], "Ge32": [1.87, 10.2, 5.98], "Ge33": [0.6, 13.21, 2.25], "Ge34": [10.6, 4.27, 7.62], "Ge35": [6.88, 7.73, 4.54], "O36": [7.91, 2.3, 9.22], "O37": [2.21, 0.97, 1.94], "O39": [-1.35, 2.77, 8.88], "O41": [6.0, 4.67, 2.68], "O42": [7.35, 3.35, 4.66], "O43": [4.44, 12.52, 3.02], "O45": [5.56, 13.03, 0.49], "O46": [5.91, 2.94, 0.32], "O51": [0.24, 9.82, 6.48], "O53": [7.91, 7.8, 3.13], "O54": [1.18, 1.85, 9.24], "O55": [7.6, 8.68, 5.82], "O56": [11.21, 11.12, -0.76], "O57": [2.58, 8.85, 5.14], "O58": [0.68, 3.19, 5.09], "O59": [2.39, 4.13, 3.38], "O60": [3.14, 1.85, 11.29], "O61": [9.54, 5.25, 8.59], "O62": [4.17, 10.51, 1.1], "O63": [5.35, 8.52, 4.24], "O64": [5.3, 11.69, 8.11], "O65": [11.84, 2.63, 1.97], "O66": [3.75, 4.78, 1.13], "O67": [1.0, 0.56, 6.73], "O68": [3.5, 6.7, 3.43], "O69": [5.57, 1.12, 9.87], "O74": [4.29, 6.86, 6.24], "O76": [0.15, 13.38, 3.93], "O77": [4.53, 4.03, 5.1], "O78": [6.78, 11.07, 1.99], "O79": [9.76, 2.9, 11.21], "O82": [8.08, 9.4, 8.65], "O83": [10.05, 8.21, 7.1], "O85": [9.37, 9.94, 1.93], "O87": [2.11, 5.35, 5.96], "O88": [3.37, 8.08, 11.36], "O89": [7.43, 6.87, 7.9], "O91": [11.46, 13.61, 0.56], "O92": [10.65, 4.86, 3.2], "O93": [1.95, 11.55, 4.88], "O94": [0.94, 11.54, 1.85], "O95": [-2.23, 0.45, 10.35], "O96": [11.92, 6.96, 5.52], "O97": [8.54, 1.82, 6.52], "O98": [4.64, 2.3, 2.65], "O100": [12.19, 4.97, 7.61], "O101": [1.6, 12.76, -0.69], "O102": [9.01, 12.47, 0.75], "O103": [2.85, 1.28, 4.61], "O104": [6.7, 6.06, 5.0], "Ta108": [2.61, 3.72, 5.26]}}, {"charge": "−1", "unpaired_electrons": 0, "carriers": "some trapped elsewhere in the film", "lowest_of_the_charges_tried_at_fermi_levels": "above 4.04 eV", "formation_energy_in_r2scan_ev": 0.37, "correction_included_in_hse06_ev": 0.25, "bonds_of_the_added_Ta": "O at 1.84, O at 1.86, O at 1.96, O at 1.96, O at 2.05, O at 2.62 Å", "trapped_pairs": [{"what": "a pair of electrons", "mainly_on": [{"atom": "Ge15", "share": 0.52, "from_the_added_atom_angstrom": 3.5, "bonds": "O at 1.88, O at 1.92, O at 1.93 Å"}, {"atom": "O68", "share": 0.14, "from_the_added_atom_angstrom": 3.4, "bonds": "Ge at 1.70, Ge at 1.92 Å"}]}], "unpaired_electrons_tried_in_either_method": [0, 2], "starts": {"HSE06": 2, "r²SCAN": 20}, "largest_force_ev_per_angstrom": 0.024, "relaxed_positions_of_atoms_that_moved_over_0.15_angstrom": {"Ge1": [7.31, 2.35, 7.58], "Ge2": [0.92, 11.33, 0.11], "Ge3": [4.98, 3.71, 1.65], "Ge5": [9.5, 8.48, 2.85], "Ge6": [8.32, 8.26, 7.36], "Ge7": [3.9, 7.65, 4.77], "Ge8": [6.1, 4.54, 4.4], "Ge10": [3.6, 1.0, 3.0], "Ge11": [1.48, 1.48, 10.88], "Ge12": [1.45, 13.15, 5.09], "Ge15": [2.49, 5.61, 2.28], "Ge17": [8.95, 2.98, 5.25], "Ge18": [10.35, 12.59, -0.35], "Ge20": [8.26, 10.94, 1.07], "Ge22": [2.06, 1.46, 7.77], "Ge23": [4.81, 1.5, 11.38], "Ge25": [11.11, 8.47, 5.76], "Ge28": [9.58, 2.09, 9.66], "Ge29": [11.39, 3.3, 3.52], "Ge31": [5.21, 11.78, 1.61], "Ge32": [1.89, 10.15, 5.96], "Ge33": [0.62, 13.22, 2.25], "Ge34": [10.63, 4.25, 7.62], "Ge35": [6.87, 7.74, 4.55], "O36": [7.93, 2.24, 9.2], "O37": [2.22, 0.99, 1.93], "O39": [-1.34, 2.76, 8.88], "O41": [6.05, 4.63, 2.67], "O42": [7.37, 3.37, 4.68], "O43": [4.43, 12.5, 2.99], "O45": [5.53, 12.99, 0.43], "O46": [5.9, 2.94, 0.34], "O50": [9.99, 2.35, 4.02], "O51": [0.27, 9.78, 6.5], "O53": [7.89, 7.86, 3.13], "O54": [1.19, 1.83, 9.2], "O55": [7.62, 8.68, 5.83], "O56": [11.21, 11.11, -0.73], "O57": [2.59, 8.77, 5.17], "O58": [0.68, 3.22, 5.12], "O59": [2.47, 4.03, 3.38], "O60": [3.12, 1.84, 11.27], "O61": [9.58, 5.24, 8.6], "O62": [4.19, 10.48, 1.09], "O63": [5.35, 8.53, 4.29], "O64": [5.32, 11.69, 8.15], "O65": [11.86, 2.66, 1.96], "O66": [3.72, 4.76, 1.14], "O67": [1.02, 0.51, 6.71], "O68": [3.62, 6.52, 3.53], "O69": [5.55, 1.18, 9.86], "O70": [11.49, 5.0, 0.47], "O74": [4.36, 6.86, 6.3], "O76": [0.16, 13.37, 3.92], "O77": [4.6, 4.01, 5.15], "O78": [6.78, 11.08, 1.98], "O79": [9.73, 2.85, 11.22], "O82": [8.04, 9.39, 8.67], "O83": [10.05, 8.25, 7.13], "O85": [9.39, 9.98, 1.97], "O87": [2.13, 5.4, 5.92], "O88": [3.34, 8.07, 11.35], "O89": [7.45, 6.85, 7.92], "O91": [11.45, 13.61, 0.58], "O92": [10.68, 4.89, 3.18], "O93": [1.93, 11.49, 4.85], "O94": [0.97, 11.54, 1.85], "O95": [-2.2, 0.43, 10.34], "O97": [8.57, 1.81, 6.49], "O98": [4.69, 2.26, 2.63], "O100": [12.23, 4.95, 7.61], "O101": [1.57, 12.76, -0.71], "O102": [8.99, 12.48, 0.74], "O103": [2.88, 1.22, 4.61], "O104": [6.75, 6.06, 4.98], "O105": [7.71, 10.4, 11.18], "Ta108": [2.65, 3.76, 5.2]}}]}